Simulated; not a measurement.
{"formula": "CoGa2", "space_group": "I4/mmm", "property": "electric field gradients and quadrupole couplings", "method": {"name": "r²SCAN", "program": "dft", "known_error": "In our tests on 74 crystals, none a known magnet or with a U, 83 quadrupole couplings lay typically 10% from the measured ones, but small ones can be far off, and in four salts with nearly degenerate d orbitals Fe's Mössbauer splittings were mostly 1.6 to 3 times too large."}, "notes": ["The gradients are for atoms at rest. Vzz is the tensor's principal value of largest size. A coupling is the size of eQVzz/h, for the isotope's tabulated quadrupole moment Q (Stone, IAEA, INDC(NDS)-0833, 2021). A site's number counts its element's sites in the structure's order.", "The gradients are those of the magnetic state, whose order, uneven filling of the orbitals or slight distortion can give a site a gradient or an asymmetry that the structure's symmetry forbids. Where it makes a site's atoms differ, the largest is given. An NQR line leaves out the hyperfine field of that order, which would split it.", "The remaining notes are on the crystal's structure and ground state.", "r²SCAN puts the magnetic metals Cr, Fe and Co too low in energy beside many of their compounds, so one that has been made can seem unstable, most of all where that element is among its competing phases.", "r²SCAN can give a metal moments that are too large, or that the real one lacks, and can choose the wrong order."], "caution": "Some of these results are doubtful; see the notes after them.", "structure": {"cell": {"a": 3.96, "c": 11.291}, "sites": [["Co", "4e", 0, 0, 0.1167], ["Ga", "4c", 0, 0.5, 0], ["Ga", "4d", 0, 0.5, 0.25]], "relaxed_in": "r²SCAN", "starting_structure": "a calculated one from the Alexandria database"}, "values": {"sites": {"Co": {"Vzz_1e21_V_per_m2": -3.03, "asymmetry": 0.06, "isotope": "59Co", "quadrupole_coupling_size_MHz": 30.8, "highest_NQR_line_MHz": 6.6}, "Ga1": {"Vzz_1e21_V_per_m2": 14.6, "asymmetry": 0.6, "Vzz_axis": "at right angles to c", "isotope": "69Ga", "quadrupole_coupling_size_MHz": 60.2, "highest_NQR_line_MHz": 31.9}, "Ga2": {"Vzz_1e21_V_per_m2": -0.73, "asymmetry": 0.16, "Vzz_axis": "along c", "isotope": "69Ga", "quadrupole_coupling_size_MHz": 3.0, "highest_NQR_line_MHz": 1.51}}}, "ground_state": {"method": "r²SCAN", "program": "dft", "energy_above_hull_meV_per_atom": 67, "magnetic_order": "antiferromagnetic"}, "notes_on_the_results": {"notes": ["At Ga2, a coarser mesh of k-points changes the gradient by 6%.", "By Löwdin's projections, Ga1's p orbital along the axis of Vzz holds 0.56 electrons, and the two across it 0.80 each on average; Ga2's p orbital along the axis of Vzz holds 0.72 electrons, and the two across it 0.70 each on average. These counts move charge from anions to cations, so they compare only between sites with like neighbours, and to about 0.03 electron. In our tests such counts followed large changes of a gradient, but not always those of about 10%.", "At Co, a coarser mesh of k-points may change the gradient by up to a quarter, or by 0.04 × 10²¹ V/m² where it is small.", "The remaining notes are on the crystal's structure and ground state.", "The crystal lies 67 meV per atom above another structure of this formula, one built by analogy with a form of CoZnGa, in space group P4/mmm."]}, "run_times": {"this_property": ["r²SCAN single point with electric field gradients, 2 runs (12 atoms, spin-polarised): 48 s (560 k-points) and 59 s (1,152 k-points) on 16 vCPUs (AMD EPYC).", "r²SCAN single point (12 atoms, 600 k-points, spin-polarised): 68 s on 16 vCPUs (AMD EPYC).", "Together these used 47 vCPU-minutes."]}}